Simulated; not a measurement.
{"formula": "Sr3SiO5", "space_group": "I4/mcm", "property": "infrared spectrum", "method": {"name": "r²SCAN, from the harmonic vibrations at Γ and the Born charges", "program": "dft", "known_error": "In our tests of r²SCAN on 200 measured infrared and Raman lines of 41 crystals, half of the frequencies were within 1.6% and nine in ten within 7%, soft ones worst, but no intensity was compared with a measurement."}, "notes": ["By symmetry, the optical modes are 3A1g + 2B1g + 4B2g + 6Eg, seen in Raman spectra alone; 5A2u + 8Eu, seen in infrared spectra alone; and 2A1u + 3A2g + 3B1u + B2u, seen in neither.", "Only a few kinds of bond are examined in naming a mode's motion, so it may also stretch others.", "The lines are at their harmonic, transverse frequencies. Stability away from Γ wasn't calculated. Intensities are areas, averaged over directions and for a mole of the formula as it's written. A relative one has the largest as 100, and is null where symmetry forbids the line. Brackets give the direction of the field that is absorbed. Only the main shares of the kinetic energy are given.", "The remaining notes are on the crystal's structure and ground state.", "The gap in r²SCAN is typically 20 to 30% too narrow, by our tests."], "values": {"infrared_active_lines": 13, "strongest_line_cm-1": 910, "its_intensity_km_per_mol": 1434, "total_intensity_km_per_mol": 5537, "highest_polar_longitudinal_frequency_cm-1": 1005, "lines": [{"frequency_cm-1": 60, "symmetry": "A2g", "relative_intensity": null, "raman_active": false, "kinetic_energy": "Sr 76%, O 24%"}, {"frequency_cm-1": 76, "symmetry": "Eg", "relative_intensity": null, "raman_active": true, "kinetic_energy": "Sr 94%"}, {"frequency_cm-1": 94, "symmetry": "Eu (⊥ c)", "relative_intensity": 10, "raman_active": false, "kinetic_energy": "Sr 70%, O 29%"}, {"frequency_cm-1": 95, "symmetry": "A2u (∥ c)", "relative_intensity": 23, "raman_active": false, "kinetic_energy": "Sr 68%, O 29%"}, {"frequency_cm-1": 110, "symmetry": "B1g", "relative_intensity": null, "raman_active": true, "kinetic_energy": "Sr 100%"}, {"frequency_cm-1": 118, "symmetry": "A2g", "relative_intensity": null, "raman_active": false, "kinetic_energy": "O 53%, Sr 47%"}, {"frequency_cm-1": 119, "symmetry": "Eu (⊥ c)", "relative_intensity": 7, "raman_active": false, "kinetic_energy": "O 73%, Sr 24%", "motion": "turns SiO₄ groups"}, {"frequency_cm-1": 125, "symmetry": "B2u", "relative_intensity": null, "raman_active": false, "kinetic_energy": "O 100%", "motion": "turns SiO₄ groups"}, {"frequency_cm-1": 125, "symmetry": "Eg", "relative_intensity": null, "raman_active": true, "kinetic_energy": "Sr 58%, O 31%"}, {"frequency_cm-1": 140, "symmetry": "B1u", "relative_intensity": null, "raman_active": false, "kinetic_energy": "Sr 100%"}, {"frequency_cm-1": 147, "symmetry": "A1g", "relative_intensity": null, "raman_active": true, "kinetic_energy": "Sr 100%"}, {"frequency_cm-1": 165, "symmetry": "Eu (⊥ c)", "relative_intensity": 46, "raman_active": false, "kinetic_energy": "Sr 52%, O 37%"}, {"frequency_cm-1": 174, "symmetry": "Eg", "relative_intensity": null, "raman_active": true, "kinetic_energy": "O 52%, Sr 44%"}, {"frequency_cm-1": 182, "symmetry": "Eu (⊥ c)", "relative_intensity": 27, "raman_active": false, "kinetic_energy": "Sr 80%, O 18%"}, {"frequency_cm-1": 182, "symmetry": "B2g", "relative_intensity": null, "raman_active": true, "kinetic_energy": "Sr 79%"}, {"frequency_cm-1": 207, "symmetry": "A2u (∥ c)", "relative_intensity": 29, "raman_active": false, "kinetic_energy": "O 53%, Sr 38%", "motion": "shifts SiO₄ groups"}, {"frequency_cm-1": 213, "symmetry": "A1u", "relative_intensity": null, "raman_active": false, "kinetic_energy": "O 100%"}, {"frequency_cm-1": 218, "symmetry": "Eg", "relative_intensity": null, "raman_active": true, "kinetic_energy": "O 84%", "motion": "turns SiO₄ groups"}, {"frequency_cm-1": 234, "symmetry": "A2u (∥ c)", "relative_intensity": 13, "raman_active": false, "kinetic_energy": "O 75%, Sr 21%"}, {"frequency_cm-1": 247, "symmetry": "A2g", "relative_intensity": null, "raman_active": false, "kinetic_energy": "Sr 77%, O 23%"}, {"frequency_cm-1": 253, "symmetry": "B2g", "relative_intensity": null, "raman_active": true, "kinetic_energy": "O 63%, Sr 19%, Si 18%", "motion": "shifts SiO₄ groups"}, {"frequency_cm-1": 315, "symmetry": "B1g", "relative_intensity": null, "raman_active": true, "kinetic_energy": "O 100%", "motion": "bends SiO₄ groups"}, {"frequency_cm-1": 327, "symmetry": "Eu (⊥ c)", "relative_intensity": 39, "raman_active": false, "kinetic_energy": "O 97%"}, {"frequency_cm-1": 350, "symmetry": "B1u", "relative_intensity": null, "raman_active": false, "kinetic_energy": "O 100%", "motion": "bends SiO₄ groups"}, {"frequency_cm-1": 380, "symmetry": "Eu (⊥ c)", "relative_intensity": 6, "raman_active": false, "kinetic_energy": "O 97%"}, {"frequency_cm-1": 394, "symmetry": "A1u", "relative_intensity": null, "raman_active": false, "kinetic_energy": "O 100%", "motion": "bends SiO₄ groups"}, {"frequency_cm-1": 427, "symmetry": "A1g", "relative_intensity": null, "raman_active": true, "kinetic_energy": "O 100%", "motion": "bends SiO₄ groups"}, {"frequency_cm-1": 500, "symmetry": "Eg", "relative_intensity": null, "raman_active": true, "kinetic_energy": "O 73%, Si 24%", "motion": "bends SiO₄ groups"}, {"frequency_cm-1": 504, "symmetry": "Eu (⊥ c)", "relative_intensity": 14, "raman_active": false, "kinetic_energy": "O 68%, Si 31%", "motion": "bends SiO₄ groups"}, {"frequency_cm-1": 514, "symmetry": "A2u (∥ c)", "relative_intensity": 6, "raman_active": false, "kinetic_energy": "O 67%, Si 31%", "motion": "bends SiO₄ groups"}, {"frequency_cm-1": 540, "symmetry": "B2g", "relative_intensity": null, "raman_active": true, "kinetic_energy": "O 70%, Si 28%", "motion": "bends SiO₄ groups"}, {"frequency_cm-1": 853, "symmetry": "A1g", "relative_intensity": null, "raman_active": true, "kinetic_energy": "O 100%", "motion": "stretches Si–O symmetrically"}, {"frequency_cm-1": 856, "symmetry": "B1u", "relative_intensity": null, "raman_active": false, "kinetic_energy": "O 100%", "motion": "stretches Si–O symmetrically"}, {"frequency_cm-1": 910, "symmetry": "Eu (⊥ c)", "relative_intensity": 100, "raman_active": false, "kinetic_energy": "O 60%, Si 40%", "motion": "stretches Si–O antisymmetrically"}, {"frequency_cm-1": 912, "symmetry": "Eg", "relative_intensity": null, "raman_active": true, "kinetic_energy": "O 55%, Si 44%", "motion": "stretches Si–O antisymmetrically"}, {"frequency_cm-1": 938, "symmetry": "A2u (∥ c)", "relative_intensity": 65, "raman_active": false, "kinetic_energy": "O 54%, Si 46%", "motion": "stretches Si–O antisymmetrically"}, {"frequency_cm-1": 943, "symmetry": "B2g", "relative_intensity": null, "raman_active": true, "kinetic_energy": "O 55%, Si 45%", "motion": "stretches Si–O antisymmetrically"}]}, "structure": {"cell": {"a": 6.868, "c": 10.816}, "sites": [["Sr", "4a", 0, 0, 0.25], ["Sr", "8h", 0.1817, 0.6817, 0], ["Si", "4b", 0, 0.5, 0.25], ["O", "4c", 0, 0, 0], ["O", "16l", 0.1331, 0.6331, 0.3421]], "relaxed_in": "r²SCAN", "starting_structure": "a calculated one from the Materials Project"}, "ground_state": {"method": "r²SCAN", "program": "dft", "energy_above_hull_meV_per_atom": 11, "magnetic_order": "none"}, "notes_on_the_results": {"notes": ["The Born charges, as means over directions and each element's atoms, are 2.49 for Sr, 2.86 for Si and −2.07 for O. A line's dipole needn't follow from the mean Born charges, since their principal values run from −2.59 to −1.67 for O.", "The remaining notes are on the crystal's structure and ground state.", "Another structure of this formula, a measured one (COD 4001112) in space group P4/ncc, lies 5 meV per atom below the crystal."]}, "run_times": {"this_property": ["r²SCAN DFPT Γ-point phonons, permittivity and Born charges with their ground state (18 atoms, 75 k-points, further k-points of its own for the field's response): 4 s on one H100 GPU."]}}